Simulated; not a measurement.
{"formula": "NdCo2B2", "space_group": "I4/mmm", "property": "orbital make-up of the electronic states", "method": {"name": "r²SCAN, with Löwdin's projections of the states", "program": "our DFT code", "known_error": "In our tests on 61 crystals, our DFT code and VASP agreed within 0.05 eV on a centre and 1 point on a share nine times in ten, but another choice of orbitals often changes a share by 10 to 60% of itself, and typically moves a centre by 0.1 eV, or by 0.3 for an early metal's d and 0.7 for a metal's p."}, "notes": ["Our DFT code projects the states on free atoms' orbitals, made orthogonal by Löwdin's method, and our own script averages over energy, so counts and shares are approximate.", "A shell's centre is the mean energy of the middle 80% of its filled states, over all its element's atoms, and its marks are the means around their 10% and 90% points. Its count includes its share of the bonds, so a formally empty shell has one too.", "Energies are from the Fermi level, and states are counted down to −12 eV, or −17 for Nd 5d and B 2p. A shell may have gaps between its marks, so its centre is a mean and needn't be a level. Weight in a distant band can pull a mark far out, and the centre too.", "Densities of states are of both spins, and are converged to about 5%, except beside narrow peaks and in dips. Those at the Fermi level are averaged over about 0.1 eV, so beside a steep edge they take in its tail.", "The rest of the states lies in shells that aren't named, such as most elements' outer s, or in no orbital, as between the atoms. Most metals' empty p shells aren't projected on, so their neighbours' counts and shares take in part of that weight.", "The d shell of Nd is wide enough to take in part of the neighbours' states, so its weight in the filled states and at the Fermi level can be too high.", "The remaining notes are on the crystal's structure and ground state.", "Nd is calculated as trivalent, with its 4f electrons held in the core, so their moment and levels are left out. Its PAW file is pslibrary's, regenerated with an added f projector that was set by agreement with VASP."], "caution": "The crystal's structure or ground state is in some doubt; see the notes after the results.", "structure": {"cell": {"a": 3.564, "c": 9.954}, "sites": [["Nd", "2a", 0, 0, 0], ["Co", "4d", 0, 0.5, 0.25], ["B", "4e", 0, 0, 0.3352]], "relaxed_in": "r²SCAN", "starting_structure": "a calculated one from the Materials Project"}, "values": {"filled_shells": {"Nd 5d": {"electrons_per_atom": 2.1, "centre_eV": -2.92, "lower_mark_eV": -7.6, "upper_mark_eV": -0.4}, "Co 3d": {"electrons_per_atom": 7.8, "centre_eV": -2.37, "lower_mark_eV": -4.6, "upper_mark_eV": -0.9}, "B 2p": {"electrons_per_atom": 2.5, "centre_eV": -3.4, "lower_mark_eV": -5.5, "upper_mark_eV": -1.5}}, "states_at_the_fermi_level_per_eV_per_atom": 0.36, "mean_states_per_eV_per_atom_in_ranges_from_the_fermi_level": {"−1.5 to 0 eV": 0.78, "−0.3 to 0 eV": 0.43, "0 to 0.3 eV": 0.32, "0 to 1.5 eV": 0.56}, "shares_at_the_fermi_level_percent": {"Co 3d": 46, "Nd 5d": 30, "B 2p": 17, "the rest": 7}, "states_at_the_fermi_level_per_eV_per_atom_of_its_element": {"Nd 5d": 0.55, "Co 3d": 0.41, "B 2p": 0.16}}, "ground_state": {"method": "r²SCAN", "program": "our DFT code", "energy_above_hull_meV_per_atom": 0, "magnetic_order_without_4f_moments": "none"}, "notes_on_the_results": {"notes": ["Within 1.5 eV of the Fermi level the density of states, per eV and atom and averaged over about 0.1 eV, is highest (1.57) at −0.95 eV. It stays above half of that from −2.03 to −0.78 eV, which reaches beyond those 1.5 eV. Within 1.5 eV of the Fermi level it is lowest (0.31) at +0.25 eV.", "The remaining notes are on the crystal's structure and ground state.", "Learned potentials relaxed some other structures of this formula and put them higher, and DFT didn't calculate them, so one may still be lower."]}, "run_times": {"this_property": ["Our DFT code, r²SCAN single point with density of states (5 atoms, 11×11×11 k-mesh, 20×20×20 k-mesh for the density of states): 28 s on 4 vCPUs (AMD EPYC)."]}}